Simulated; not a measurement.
{"formula": "InSb", "space_group": "P6_3mc", "property": "point defect", "of": {"defect": "Zn on In's site"}, "method": {"name": "r²SCAN+rVV10 supercell at one k-point, searched from several starting structures in PBEsol, corrected for its size, and set against HSE06's band edges", "program": "VASP 6.6.1, with our DFT code for the band edges and the permittivity, and pydefect 0.10.1 for the correction", "known_error": "Twenty-four acceptors' levels were 0.26 eV from measured ones on average, and mostly too deep; formation energies were 0.5 eV off for Schottky and Frenkel pairs, nearly all in halides, and a like calculation of neutral oxygen vacancies was 0.8 eV off."}, "notes": ["Only the nearest neighbours are listed, so longer bonds may be left out.", "The remaining notes are on the crystal's structure and ground state.", "A real form can lie above another if it is made at high pressure or temperature. DFT can also misrank two forms, as r²SCAN puts rutile above anatase, and hcp Co above bcc.", "With spin–orbit coupling a gap in r²SCAN+rVV10 is usually too narrow, so it needn't be nearer the real one than the gap without."], "caution": "Some of these results are doubtful; see the notes after them.", "values": {"host_band_gap_eV": 0.37, "stable_charges": [0, -1], "transition_levels": [{"charges": "0/-1", "above_valence_band_eV": 0.03, "below_conduction_band_eV": 0.34, "kind": "shallow acceptor"}], "formation_energy_with_fermi_level_at_valence_band_top_eV": {"0": 0.29, "-1": 0.32}, "formation_energy_with_fermi_level_in_mid_gap_eV": 0.13, "growth_for_these_energies": {"favours_the_defect": "most", "chemical_potentials_from_elements_at_0_K_eV": {"Zn": -0.05, "In": -0.33}, "in_equilibrium_with": ["solid ZnSb from the Materials Project"]}}, "measured": ["Measured on InSb (zincblende, F-43m): defect level above the valence band 9.86 meV (for Zn, acceptor).", "Measured on InSb (phase not stated): defect level above the valence band 9.86 meV (for Zn, 4.5 K, acceptor, Fourier transform spectroscopy).", "Measured on InSb (F-43m): defect level above the valence band 10 meV (for Zn, acceptor).", "Measured on InSb (F-43m): defect level above the valence band 9.1 meV (for Zn, acceptor, In site, far-infrared absorption)."], "structure": {"cell": {"a": 4.597, "c": 7.575}, "sites": [["In", "2b", "1/3", "2/3", 0], ["Sb", "2b", "1/3", "2/3", 0.3737]], "relaxed_in": "r²SCAN+rVV10", "starting_structure": "a calculated one from the Materials Project"}, "ground_state": {"method": "r²SCAN+rVV10", "program": "our DFT code", "energy_above_hull_meV_per_atom": 9, "magnetic_order": "none"}, "notes_on_the_results": {"notes": ["Charges from +1 to −1 were calculated, in a supercell of 48 atoms whose images lie 11.9 Å apart. There, at one mean-value k-point, away from Γ, VASP relaxed six defect structures with PBEsol, and then, with r²SCAN+rVV10, the best at each charge that the defect held. A relaxation stops, often at its first step in the second functional, once it is predicted to gain under 4 meV more in the first or 8 meV in the second, and that gain is counted. One that runs out of steps may have up to 50 meV left. The size correction (after Kumagai and Oba) uses a static permittivity of 14.0 to 15.3 by axis, from our DFT code's perturbation theory with r²SCAN. That functional gives this crystal a direct gap of only 0.14 eV, so the permittivity is a rough one, from a coarse k-mesh that avoids the points of high symmetry.", "Aligned by the mean electrostatic potential, HSE06's valence-band top lies 0.12 eV below r²SCAN+rVV10's, and its conduction-band bottom 0.11 eV above r²SCAN+rVV10's, whose gap is 0.13 eV with the supercell's settings. Spin–orbit coupling is left out, and may narrow that gap by up to a few tenths of an eV. Unless it is said below, a deep level stays put while those edges move, so its depth changes by that edge's shift.", "The level (0/−1) is shallow: no deeper state of its hole was found by a search that began in PBEsol, and a hydrogen-like model with a calculated band mass of 0.44 free-electron masses binds it by roughly 0.029 eV.", "At a charge of −1, it has 4 Sb at 2.63 to 2.66 Å, where In had 4 Sb at 2.82 Å.", "With the Fermi level less than 0.05 eV below the conduction-band bottom its energy is below zero, so it would form until it had pushed the Fermi level back.", "The remaining notes are on the crystal's structure and ground state.", "The crystal lies 9 meV per atom above another structure of this formula, a measured one (COD 9008853) in space group F-43m.", "In r²SCAN+rVV10, a gap as narrow as this crystal's is often half the real one, or less."]}, "run_times": {"this_property": ["Our DFT code, r²SCAN single point, 2 runs (4 atoms): 12 s (75 k-points) and 14 s (320 k-points) on 4 vCPUs (Intel Xeon).", "Our DFT code, r²SCAN single point with band energies, 3 runs (4 atoms, 196 k-points): from 5 s (bands at 4 k-points) to 25 s (bands at 90 k-points) on 4 vCPUs, summing to 43 s.", "Our DFT code, HSE06 single point (4 atoms, 144 k-points): 15 s on 16 vCPUs (AMD EPYC).", "Our DFT code, HSE06 single point with band energies, 2 runs (4 atoms, 144 k-points, bands at 3 k-points): 29 to 39 s each on 16 vCPUs.", "Our DFT code, r²SCAN DFPT permittivity and Born charges with their ground state (4 atoms, 75 k-points): 98 s on 4 vCPUs (AMD EPYC).", "Our DFT code, r²SCAN DFPT Γ-point phonons with their ground state (4 atoms, 75 k-points): 3.7 min on 4 vCPUs (AMD EPYC).", "pydefect, finite-size charge corrections, 5 runs: 2 to 3 s each on 4 vCPUs, summing to 13 s.", "Its runs, timed or not, include those on the perfect crystal, and any on an element, but not those behind its hull of competing phases."]}}